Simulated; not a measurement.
{"material": "amorphous SiO₂/largely crystalline HfO₂ with an oxide layer of 75% Dy and 25% La", "family": "dipole layers between amorphous silica and largely crystalline hafnia", "design": {"dopant": "La", "codopant": "Dy", "share": 75}, "added_cations_1e14_per_cm2": {"Dy": 5.44, "La": 1.81}, "method": "Learned potentials made this structure. NEP89 quenched the two films, and PET-MAD relaxed them, and then, with every mass set to 25 u, melted the middle of the stack at 5000 K, held it at 3200 K for 4.5 ps, cooled it to 1400 K in 9 ps and then to 100 K, and relaxed it. r²SCAN in our DFT code at 500 eV (PAW, Γ point, dipole correction) then relaxed it for up to 12 steps, towards 0.12 eV/Å. Atoms tagged 0 stayed where the potentials put them, and those tagged 2 moved as one body. The undoped stacks' and crystalline oxides' values were calculated beforehand in our DFT code, with the same PAW files. A threshold shift is the vacuum step of a blank, which is the same stack with a layer of HfO₂, less this stack's. The learned potential is poor for open 4f shells, so it melted Y in place of Dy, and only the DFT relaxation tells the two apart. There Dy is trivalent, with its 4f electrons held in the core, so their levels are left out of the gap.", "check_against_measurements": "This method missed its check: for six elements, differences between mean shifts were 0.32 V off, where 0.25 was allowed and predicting no change gives 0.44. That supports a large change's direction, and not its size. The other quantities are unchecked. Measured with Dy alone, in other stacks: about −0.25 V from a 1 nm cap, of which an unknown share reached the interface (Van Elshocht et al., Journal of Vacuum Science and Technology B 27, 209, 2009).", "limits": "There is no silicon channel, gate metal or fixed charge, and the layer was put at the interface by hand. The potentials have no explicit long-range electrostatics. PET-MAD's energies favour large dipoles more than r²SCAN's do, so it probably exaggerates differences between layers. The slab's free faces can set its gap. The melt's height is fixed by an assumed volume for each oxide, which the added thickness mostly repeats.", "note": "This is one small glass. Its step scatters from glass to glass by 0.6 to 1.2 V, depending on the layer, so only the mean of many is a prediction. A state's shares are as our DFT code divides it among the atoms, and another division would give other shares.", "caution": "Some of these results are doubtful; see the notes after them.", "zero_of_the_shifts": "The blank only adds HfO₂ to HfO₂, which should shift nothing, yet its vacuum step lies 0.26 ± 0.05 V from that of the stack with no layer, for an unknown cause. So the zero of these shifts is unsure by about that much, and those from the blank were mostly more negative than the measured ones.", "threshold_shift_of_all_cells_V": {"mean": -0.403, "standard_error": 0.076, "cells": 128, "mean_from_the_stack_with_no_layer": -0.138}, "r2SCAN": {"vacuum_step_hafnia_less_silica_eV": -1.149, "slab_gap_eV": 3.848, "highest_filled_state_shares": {"Si": 0.0, "O": 0.94, "Hf": 0.05, "La": 0.0, "Dy": 0.0}, "lowest_empty_state_shares": {"Si": 0.02, "O": 0.46, "Hf": 0.19, "La": 0.26, "Dy": 0.07}, "threshold_shift_V": -1.253, "largest_force_left_eV_per_angstrom": 0.069, "dopants": {"Dy": {"effective_coordination_number": 5.09, "oxygen_bond_angstrom": 2.26, "share_of_its_oxygens_on_Si": 0.41, "share_of_its_oxygens_on_Hf": 0.59}, "La": {"effective_coordination_number": 5.22, "oxygen_bond_angstrom": 2.451, "share_of_its_oxygens_on_Si": 0.27, "share_of_its_oxygens_on_Hf": 0.82}}, "Si_O_Si_bridges": 43, "oxygens_on_one_Si": 10, "O_O_bonds": 0}, "structure_from_the_learned_potentials": {"cell_angstrom": [10.5, 10.5, 29.0], "elements": "Si O O O O O Si Si Si O O Si O O O O Si O Si O O Si Si O O O Si O O Si O O Si Si O Si O Si O O Si Si Si O O O O O Si O O O O O O O O O Si O O O Si O Si O Si O O O Si O Hf Hf Hf O O O O O O O O O O O O Hf Hf Hf O O Hf Hf Hf O Hf Hf O Hf Hf O O O O O Hf O O O Hf Hf O Hf O O O Hf O Hf O O O O O O O O Hf O O O O O O Hf Hf Hf O Hf O O O O La O Dy O O Dy O O Dy Dy O Dy O O Dy O La O O O", "tags": "11100010111010010101100000010100011110001100100101010010101101101001010122221122211221111112112221212121112211112111221221111222221221212221112211111111111111111111", "positions_angstrom": [[10.429, 6.744, 11.762], [8.863, 5.075, 9.671], [5.26, 9.353, 9.944], [1.648, 9.165, 5.44], [3.771, 7.743, 5.062], [7.476, 1.032, 5.703], [2.455, 2.04, 11.741], [8.667, 5.42, 8.116], [6.164, 7.312, 12.602], [9.458, 2.404, 11.708], [5.621, 3.476, 11.087], [5.131, 8.196, 5.849], [1.13, 6.054, 15.161], [7.151, 5.95, 7.996], [3.136, 3.356, 7.005], [6.169, 5.766, 11.906], [9.757, 3.975, 6.094], [7.337, 8.248, 11.993], [4.71, 3.02, 6.977], [3.463, 1.985, 10.435], [1.932, 4.344, 9.158], [0.182, 9.459, 6.056], [2.316, 7.725, 5.758], [6.136, 0.165, 7.725], [9.752, 8.157, 5.718], [8.655, 4.036, 7.282], [6.038, 0.501, 6.165], [3.066, 9.661, 11.524], [9.465, 2.635, 5.288], [2.102, 4.823, 10.676], [4.958, 1.707, 6.039], [1.26, 6.576, 5.339], [10.224, 6.617, 5.904], [4.081, 8.674, 10.814], [3.409, 1.759, 12.987], [5.023, 2.318, 10.052], [9.559, 7.794, 15.259], [5.891, 5.716, 7.007], [1.317, 1.88, 8.307], [0.708, 3.971, 6.811], [6.379, 10.306, 9.31], [4.877, 4.716, 11.93], [0.189, 0.71, 8.466], [9.818, 6.382, 7.475], [9.173, 10.214, 12.011], [0.458, 9.828, 7.632], [9.933, 0.17, 5.34], [6.169, 1.185, 10.181], [9.016, 1.282, 6.056], [1.732, 3.542, 11.679], [6.062, 6.858, 5.833], [10.4, 0.448, 9.983], [9.345, 1.273, 7.677], [4.539, 5.926, 7.899], [3.486, 7.617, 9.727], [2.402, 7.455, 7.368], [9.612, 7.838, 10.856], [9.585, 5.311, 5.165], [10.103, 0.955, 11.477], [3.657, 5.165, 10.98], [4.741, 8.423, 7.42], [4.722, 7.877, 12.112], [0.517, 7.508, 14.675], [5.104, 2.772, 8.522], [8.495, 8.993, 11.124], [5.697, 9.625, 5.342], [1.774, 3.389, 7.876], [1.191, 6.102, 10.96], [5.662, 4.224, 6.407], [4.385, 4.362, 13.399], [3.788, 7.325, 8.175], [7.811, 9.636, 9.763], [4.395, 4.522, 23.498], [7.895, 9.774, 23.516], [6.145, 1.857, 22.401], [7.895, 0.742, 22.124], [2.222, 4.462, 19.829], [7.595, 7.627, 18.053], [6.146, 8.48, 23.886], [4.396, 3.269, 21.913], [7.898, 8.524, 21.931], [2.109, 5.738, 17.541], [5.788, 9.61, 19.685], [6.143, 5.669, 23.931], [6.142, 0.423, 23.937], [0.848, 0.645, 19.109], [4.422, 9.23, 15.154], [8.439, 0.532, 17.363], [4.544, 0.814, 19.74], [4.386, 8.091, 19.759], [6.194, 1.896, 20.27], [4.395, 0.741, 22.116], [6.449, 5.866, 18.438], [3.409, 4.25, 18.241], [4.394, 9.776, 23.513], [0.894, 0.743, 22.117], [0.895, 4.523, 23.504], [7.816, 3.016, 19.689], [4.397, 8.521, 21.93], [3.609, 2.975, 14.74], [7.893, 4.522, 23.502], [0.027, 4.214, 18.414], [2.645, 0.426, 23.934], [9.589, 2.278, 20.252], [7.743, 2.352, 17.693], [9.657, 7.545, 20.254], [2.646, 7.112, 22.411], [9.641, 3.23, 23.877], [6.83, 5.629, 16.466], [7.038, 10.06, 16.289], [0.861, 4.308, 16.495], [1.168, 9.346, 19.926], [9.648, 8.482, 23.887], [7.842, 8.53, 19.794], [5.308, 4.23, 18.704], [7.898, 4.9, 19.358], [7.895, 5.997, 22.118], [9.644, 1.86, 22.405], [1.053, 8.46, 18.255], [9.646, 7.113, 22.412], [2.647, 5.67, 23.931], [4.59, 7.028, 18.036], [4.471, 0.894, 17.79], [3.148, 9.751, 19.681], [2.855, 1.888, 20.267], [2.646, 3.23, 23.869], [0.89, 3.27, 21.92], [9.646, 0.425, 23.938], [2.645, 1.859, 22.4], [7.894, 3.27, 21.916], [1.564, 3.288, 14.817], [9.645, 5.67, 23.932], [0.896, 5.995, 22.117], [8.674, 10.14, 19.077], [0.895, 8.52, 21.93], [5.144, 0.403, 16.032], [0.895, 9.777, 23.512], [6.146, 7.112, 22.41], [6.144, 3.228, 23.87], [1.016, 2.752, 19.596], [2.528, 7.336, 20.307], [1.691, 8.63, 15.052], [4.396, 5.995, 22.113], [2.645, 8.482, 23.884], [3.508, 6.846, 15.894], [3.786, 4.437, 16.149], [10.171, 3.719, 13.586], [10.032, 0.676, 16.323], [3.177, 0.999, 15.378], [0.827, 6.166, 19.322], [9.578, 5.486, 12.34], [2.035, 2.818, 17.644], [7.353, 3.693, 15.616], [7.977, 4.163, 11.378], [6.241, 7.191, 14.174], [7.545, 7.729, 15.842], [6.172, 7.104, 20.26], [9.58, 4.02, 15.687], [2.932, 9.98, 13.662], [1.152, 1.06, 12.105], [1.567, 0.137, 16.953], [0.54, 7.566, 13.029], [7.958, 3.682, 13.565], [5.553, 2.207, 15.257]]}, "structure_after_r2SCAN": {"cell_angstrom": [10.5, 10.5, 29.0], "elements": "Si O O O O O Si Si Si O O Si O O O O Si O Si O O Si Si O O O Si O O Si O O Si Si O Si O Si O O Si Si Si O O O O O Si O O O O O O O O O Si O O O Si O Si O Si O O O Si O Hf Hf Hf O O O O O O O O O O O O Hf Hf Hf O O Hf Hf Hf O Hf Hf O Hf Hf O O O O O Hf O O O Hf Hf O Hf O O O Hf O Hf O O O O O O O O Hf O O O O O O Hf Hf Hf O Hf O O O O La O Dy O O Dy O O Dy Dy O Dy O O Dy O La O O O", "tags": "11100010111010010101100000010100011110001100100101010010101101101001010122221122211221111112112221212121112211112111221221111222221221212221112211111111111111111111", "positions_angstrom": [[10.489, 6.801, 11.71], [8.894, 5.085, 9.661], [5.374, 9.25, 9.905], [1.648, 9.165, 5.44], [3.771, 7.743, 5.062], [7.476, 1.032, 5.703], [2.496, 2.108, 11.723], [8.667, 5.42, 8.116], [6.198, 7.352, 12.574], [9.517, 2.427, 11.668], [5.684, 3.509, 11.038], [5.131, 8.196, 5.849], [1.359, 6.184, 15.011], [7.151, 5.95, 7.996], [3.136, 3.356, 7.005], [6.229, 5.835, 11.822], [9.757, 3.975, 6.094], [7.373, 8.312, 12.002], [4.71, 3.02, 6.977], [3.469, 2.061, 10.398], [1.924, 4.355, 9.14], [0.182, 9.459, 6.056], [2.316, 7.725, 5.758], [6.136, 0.165, 7.725], [9.752, 8.157, 5.718], [8.655, 4.036, 7.282], [6.038, 0.501, 6.165], [3.196, 9.787, 11.437], [9.465, 2.635, 5.288], [2.14, 4.868, 10.638], [4.958, 1.707, 6.039], [1.26, 6.576, 5.339], [10.224, 6.617, 5.904], [4.134, 8.7, 10.776], [3.506, 1.854, 12.926], [5.042, 2.334, 10.048], [9.786, 7.921, 15.203], [5.891, 5.716, 7.007], [1.317, 1.88, 8.307], [0.708, 3.971, 6.811], [6.413, 10.302, 9.303], [4.942, 4.783, 11.819], [0.189, 0.71, 8.466], [9.818, 6.382, 7.475], [9.223, 10.241, 12.022], [0.458, 9.828, 7.632], [9.933, 0.17, 5.34], [6.13, 1.152, 10.197], [9.016, 1.282, 6.056], [1.775, 3.615, 11.678], [6.062, 6.858, 5.833], [10.443, 0.44, 9.988], [9.345, 1.273, 7.677], [4.539, 5.926, 7.899], [3.482, 7.647, 9.72], [2.402, 7.455, 7.368], [9.626, 7.867, 10.813], [9.585, 5.311, 5.165], [10.16, 0.975, 11.478], [3.71, 5.198, 10.874], [4.741, 8.423, 7.42], [4.736, 7.914, 12.11], [0.722, 7.629, 14.562], [5.104, 2.772, 8.522], [8.538, 9.036, 11.117], [5.697, 9.625, 5.342], [1.774, 3.389, 7.876], [1.244, 6.158, 10.897], [5.662, 4.224, 6.407], [4.46, 4.472, 13.293], [3.788, 7.325, 8.175], [7.873, 9.698, 9.758], [4.68, 4.754, 23.355], [8.18, 10.006, 23.374], [6.429, 2.089, 22.259], [8.18, 0.974, 21.981], [2.491, 4.69, 19.695], [7.851, 7.86, 17.906], [6.431, 8.712, 23.743], [4.681, 3.5, 21.771], [8.183, 8.755, 21.788], [2.383, 5.944, 17.39], [6.076, 9.821, 19.576], [6.427, 5.901, 23.788], [6.426, 0.655, 23.795], [1.122, 0.845, 18.98], [4.682, 9.359, 15.048], [8.684, 0.711, 17.191], [4.82, 1.017, 19.62], [4.654, 8.313, 19.618], [6.472, 2.116, 20.126], [4.68, 0.973, 21.973], [6.725, 6.086, 18.334], [3.671, 4.463, 18.114], [4.679, 10.008, 23.37], [1.179, 0.974, 21.974], [1.179, 4.755, 23.361], [8.098, 3.226, 19.554], [4.682, 8.753, 21.787], [3.804, 3.096, 14.673], [8.178, 4.753, 23.359], [0.292, 4.434, 18.293], [2.929, 0.658, 23.791], [9.868, 2.493, 20.115], [8.024, 2.535, 17.556], [9.967, 7.818, 20.106], [2.931, 7.343, 22.268], [9.926, 3.462, 23.734], [7.103, 5.841, 16.368], [7.293, 10.231, 16.124], [1.092, 4.508, 16.373], [1.415, 9.545, 19.798], [9.932, 8.714, 23.744], [8.114, 8.765, 19.647], [5.585, 4.449, 18.544], [8.175, 5.113, 19.23], [8.18, 6.229, 21.975], [9.929, 2.092, 22.263], [1.318, 8.675, 18.114], [9.931, 7.345, 22.269], [2.931, 5.902, 23.788], [4.86, 7.255, 17.879], [4.776, 1.055, 17.668], [3.415, 9.96, 19.536], [3.139, 2.11, 20.118], [2.931, 3.462, 23.726], [1.175, 3.501, 21.777], [9.931, 0.657, 23.795], [2.93, 2.091, 22.257], [8.179, 3.502, 21.774], [1.762, 3.398, 14.756], [9.929, 5.902, 23.789], [1.181, 6.226, 21.975], [8.953, 10.358, 18.914], [1.18, 8.752, 21.787], [5.399, 0.558, 15.903], [1.18, 10.008, 23.37], [6.43, 7.344, 22.267], [6.428, 3.46, 23.728], [1.294, 2.963, 19.465], [2.809, 7.546, 20.163], [1.912, 8.748, 14.888], [4.681, 6.227, 21.97], [2.93, 8.714, 23.741], [3.843, 6.982, 15.698], [4.059, 4.59, 16.021], [10.333, 3.773, 13.533], [10.267, 0.871, 16.144], [3.426, 1.111, 15.288], [1.114, 6.394, 19.17], [9.667, 5.537, 12.312], [2.306, 3.025, 17.525], [7.565, 3.866, 15.612], [8.055, 4.175, 11.402], [6.263, 7.211, 14.148], [7.744, 7.902, 15.707], [6.446, 7.316, 20.118], [9.793, 4.202, 15.602], [3.178, 10.077, 13.594], [1.209, 1.124, 12.098], [1.796, 0.296, 16.838], [0.632, 7.669, 12.922], [8.123, 3.74, 13.556], [5.766, 2.365, 15.147]]}, "notes_on_the_results": {"known_limit": "Where our DFT code holds a lanthanide's 4f shell in the core, it uses pslibrary's PAW files with an added f projector. That projector was set by agreement with VASP, so a repeat in VASP isn't wholly independent. "}, "run_times": ["melt and quench of 2 cells with the learned potential PET-MAD, 64 runs (164 atoms): 2,496 to 7,906 s each on 4 vCPUs (AMD EPYC, Intel Xeon).", "r²SCAN relaxation in our DFT code, 128 runs (164 atoms): 144 to 1,318 s each on 16 vCPUs (AMD EPYC, Intel Xeon).", "HSE06 single point in our DFT code, 4 runs (164 atoms): 440 to 667 s each on 16 vCPUs (AMD EPYC)."]}